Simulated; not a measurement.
{"formula": "NaGeVSe3", "space_group": "P2_1/m", "property": "Bader charges", "method": {"name": "r²SCAN+rVV10, with Bader's analysis of the density", "program": "our DFT code", "known_error": "In our tests on over 100 crystals, our DFT code's and VASP's mean charges of an element differed by 0.01 e in the median, and by about 0.3 e at most, in perchlorates, where our DFT code's match a calculation with all the electrons."}, "notes": ["Sites are numbered by element in the order of the structure's list, and are given only where an element's atoms differ by 0.05 e or more.", "A Bader charge is not an oxidation state: in a salt it's usually smaller, and in an alloy it also counts how the atoms share the space.", "Our own script averages the atoms' charges, and gives any maximum of the density on a bond between two like atoms of a non-metal or metalloid to those atoms.", "The remaining notes are on the crystal's structure and ground state.", "r²SCAN+rVV10 can choose the wrong magnetic order, or give one to a crystal that really has none."], "caution": "The crystal's structure or ground state is in some doubt; see the notes after the results.", "structure": {"cell": {"a": 7.017, "b": 3.779, "c": 10.557, "beta": 102.7}, "sites": [["Na", "2e", 0.0565, 0.25, 0.1814], ["Ge", "2e", 0.3846, 0.25, 0.5578], ["V", "2e", 0.5399, 0.25, 0.1297], ["Se", "2e", 0.2581, 0.25, 0.942], ["Se", "2e", 0.6298, 0.25, 0.7646], ["Se", "2e", 0.7955, 0.25, 0.3592]], "relaxed_in": "r²SCAN+rVV10", "starting_structure": "a calculated one from the Open Quantum Materials Database"}, "values": {"mean_charges_e": {"Na": 0.85, "Ge": 0.64, "V": 1.38, "Se": -0.96}, "charges_of_unlike_sites_e": {"Se1": -1.09, "Se2": -0.99, "Se3": -0.79}, "mean_basin_volumes_Å3": {"Na": 9.5, "Ge": 20.3, "V": 10.7, "Se": 32.0}}, "ground_state": {"method": "r²SCAN+rVV10", "program": "our DFT code", "energy_above_hull_meV_per_atom": 35, "magnetic_order": "ferromagnetic", "kind_of_order_is_decided_in_this_method": false}, "notes_on_the_results": {"notes": ["The remaining notes are on the crystal's structure and ground state.", "The magnetic order is undecided, since the lowest states are too close to rank with confidence.", "Calculated moments can open a gap as narrow as this crystal's in one that is really a metal, as r²SCAN's do in TaSe₂, though a real gap may also be wider."]}, "run_times": {"this_property": ["Our DFT code, r²SCAN+rVV10 single point with Bader charges (12 atoms, 144 k-points, spin-polarised): 55 s on 16 vCPUs (Intel Xeon)."]}}